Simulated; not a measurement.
{"formula": "SnGe2O6", "space_group": "C2/c", "property": "dielectric response", "method": {"name": "r²SCAN perturbation theory, at 0 K", "program": "dft", "known_error": "In our tests against measurements, in r²SCAN, electronic permittivities of main-group and closed-shell compounds were typically 4% too high (65 crystals), and static ones under 20 were 4% off (85, mostly measured at room temperature)."}, "notes": ["The indices and the reflectance, at normal incidence, hold well below the gap and above the vibrations, and the polarisability is by Clausius and Mossotti's relation. A single permittivity is a mean over directions, and the single index and the reflectance follow from the mean electronic permittivity. The principal indices are listed lowest first, and the birefringence is their spread.", "Tensors have x along a and y in the plane of a and b, and a Born tensor is that of the atom at its site's listed position, with a row for each direction of the field. An element's sites are numbered in the structure's order.", "The listed frequencies are harmonic, at Γ and transverse, with each degenerate set given once. Stability away from Γ wasn't calculated.", "The values leave out spin–orbit coupling.", "The remaining notes are on the crystal's structure and ground state.", "The gap in r²SCAN is typically 20 to 30% too narrow, by our tests."], "structure": {"cell": {"a": 9.994, "b": 9.06, "c": 5.605, "beta": 109.53}, "sites": [["Sn", "4e", 0, 0.1014, 0.25], ["Ge", "8f", 0.1979, 0.4127, 0.2429], ["O", "8f", 0.1125, 0.07, 0.6367], ["O", "8f", 0.1306, 0.4908, 0.4617], ["O", "8f", 0.1507, 0.2291, 0.2036]], "relaxed_in": "r²SCAN", "starting_structure": "a calculated one from the Materials Project"}, "values": {"static_permittivity": 7.93, "electronic_permittivity": 3.29, "ionic_permittivity": 4.64, "refractive_index": 1.81, "principal_refractive_indices": [1.81, 1.811, 1.818], "birefringence": 0.008, "reflectance_below_the_gap": 0.084, "electronic_polarisability_Å3_per_formula_unit": 12.4, "static_permittivity_tensor": [[7.22, 0, 0.53], [0, 8.29, 0], [0.53, 0, 8.27]], "electronic_permittivity_tensor": [[3.3, 0, 0.01], [0, 3.28, 0], [0.01, 0, 3.28]], "born_charges_e": [{"site": "Sn", "mean": 4.18, "tensor": [[4.29, 0, 0.04], [0, 4.18, 0], [-0.02, 0, 4.07]]}, {"site": "Ge", "mean": 3.54, "tensor": [[3.35, 0.77, -0.04], [0.13, 3.57, 0.05], [-0.05, -0.04, 3.7]]}, {"site": "O1", "mean": -2.01, "tensor": [[-2.36, -0.53, -0.35], [-0.41, -1.56, 0.36], [-0.25, 0.31, -2.12]]}, {"site": "O2", "mean": -1.79, "tensor": [[-1.44, 0.24, 0.35], [0.25, -1.55, -0.75], [0.32, -0.84, -2.4]]}, {"site": "O3", "mean": -1.82, "tensor": [[-1.7, -0.81, 0.01], [-0.73, -2.55, -0.01], [-0.01, -0.14, -1.22]]}], "infrared_active_frequencies_cm-1": [88, 123, 159, 181, 183, 222, 231, 247, 253, 312, 332, 368, 413, 430, 478, 491, 524, 544, 659, 666, 868, 876, 888, 980], "permittivity_that_each_adds": [0.04, 0.63, 0.04, 0.05, 0.52, 0.68, 0.03, 0.22, 0.05, 0.24, 0.2, 0.29, 0.02, 0.28, 0.31, 0.12, 0.0, 0.17, 0.0, 0.34, 0.18, 0.04, 0.17, 0.02], "other_optical_frequencies_cm-1": [73, 99, 105, 132, 141, 169, 181, 211, 229, 260, 267, 285, 292, 337, 362, 412, 455, 473, 522, 534, 537, 743, 768, 843, 893, 896, 983], "highest_polar_longitudinal_frequency_cm-1": 1005}, "ground_state": {"method": "r²SCAN", "program": "dft", "energy_above_hull_meV_per_atom": 78, "magnetic_order": "none"}, "notes_on_the_results": {"notes": ["Of the 4.64 that the ions add to the mean permittivity, 0.68 comes from the vibration at 222 cm⁻¹ (kinetic energy 84% O and 16% Ge), 0.63 from that at 123 cm⁻¹ (35% O, 33% Ge and 31% Sn) and 0.52 from that at 183 cm⁻¹ (37% O, 32% Ge and 32% Sn). The polar vibrations' mean frequency, weighted by what each adds and taken over inverse squares, is 225 cm⁻¹. That leaves out those under 123 cm⁻¹, which together add only 0.04.", "The lowest optical vibration's kinetic energy is 96% O, and the highest one's 96% O.", "The structure's symmetry forbids piezoelectricity."]}, "run_times": {"this_property": ["r²SCAN DFPT Γ-point phonons, permittivity and Born charges with their ground state (18 atoms, 36 k-points, further k-points of its own for the field's response): 4 s on one H100 GPU."]}}